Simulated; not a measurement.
{"formula": "C13H12MnN8", "space_group": "P-1", "property": "magnetocrystalline anisotropy and orbital moments", "method": {"name": "r²SCAN with spin–orbit coupling, in the projected form, by second variation", "program": "dft", "known_error": "On insulators with first-row d³ or high-spin d⁵ ions in our tests, it missed the measured anisotropy by up to 0.35 meV per magnetic atom. On eight of those in the DFT code, second variation missed by up to 0.13 meV, which was half of that crystal's measured value, and gave the wrong sign for one with a tiny anisotropy. r²SCAN has no unique form for spins that can tilt. On 60 random magnets with small cells, in the DFT code but with older PAW data and coarser k-meshes, the spin–orbit part in its multicollinear form, which we trust less, differed from the projected form's by a median of 21%, and had the other sign for 6. In the projected form, second variation came within 10% of self-consistent runs for 56 of the 58 of those that had both."}, "notes": ["The anisotropy is for 0 K, and includes the dipolar energy.", "An element's sites are numbered as they come in the structure.", "The remaining notes are on the crystal's structure and ground state.", "r²SCAN makes azides too stable beside N₂. So an azide can seem stable though the real one would release energy by giving off N₂.", "Without a U, the gap in r²SCAN+rVV10 of a compound with moments on an open d shell can be several times too narrow.", "r²SCAN+rVV10 can choose the wrong magnetic order, or give one to a crystal that really has none."], "caution": "The crystal's structure or ground state is in some doubt; see the notes after the results.", "structure": {"cell": {"a": 7.169, "b": 9.888, "c": 10.037, "alpha": 99.16, "beta": 89.65, "gamma": 104.86}, "sites": [["Mn", "2i", 0.2184, 0.1215, 0.4778], ["C", "2i", -0.0653, 0.6551, 0.8633], ["C", "2i", 0.045, 0.2454, 0.2247], ["C", "2i", 0.0705, 0.8921, 0.8145], ["C", "2i", 0.0325, 0.6953, 0.9879], ["C", "2i", 0.1758, 0.4064, 0.4157], ["C", "2i", 0.175, 0.9309, 0.9373], ["C", "2i", 0.153, 0.8313, 0.0242], ["C", "2i", 0.2683, 0.4452, 0.5494], ["C", "2i", 0.3071, 0.0766, 0.9748], ["C", "2i", 0.2979, 0.5832, 0.6184], ["C", "2i", 0.3965, 0.374, 0.7274], ["C", "2i", 0.3758, 0.615, 0.7493], ["C", "2i", 0.4251, 0.5084, 0.8044], ["N", "2i", 0.0525, 0.8984, 0.4145], ["N", "2i", 0.1117, 0.8004, 0.3633], ["N", "2i", 0.136, 0.2774, 0.354], ["N", "2i", 0.1671, 0.705, 0.3138], ["N", "2i", 0.3187, 0.3421, 0.6026], ["N", "2i", 0.3791, 0.063, 0.6303], ["N", "2i", 0.4271, 0.0862, 0.33], ["N", "2i", 0.4755, 0.9881, 0.6481], ["H", "2i", 0.1581, 0.451, 0.1647], ["H", "2i", 0.0813, 0.9684, 0.7465], ["H", "2i", 0.0144, 0.6213, 0.0589], ["H", "2i", 0.1385, 0.4911, 0.3728], ["H", "2i", 0.2395, 0.1568, 0.9495], ["H", "2i", 0.2276, 0.8614, 0.1223], ["H", "2i", 0.2601, 0.663, 0.5693], ["H", "2i", 0.3454, 0.0993, 0.0825], ["H", "2i", 0.4404, 0.0856, 0.9193], ["H", "2i", 0.5118, 0.4706, 0.0943], ["H", "2i", 0.4369, 0.2885, 0.7655], ["H", "2i", 0.3983, 0.7211, 0.8056]], "relaxed_in": "r²SCAN+rVV10", "starting_structure": "a measured one from the Crystallography Open Database"}, "values": {"anisotropy_constant_MJ_per_m3": 0.017, "anisotropy_energy_meV_per_magnetic_atom": 0.036, "easy_axis": "[0.44 1 0.11]", "hard_axis": "[1 −0.03 0.35]", "direction_is_clear_of_the_known_error": false}, "ground_state": {"method": "r²SCAN+rVV10", "program": "dft", "energy_above_hull_meV_per_atom": 265, "magnetic_order": "antiferromagnetic"}, "notes_on_the_results": {"notes": ["In the calculated order, spins are parallel out to 3.50 Å, and opposed in all of the Mn–Mn pairs at 5.26 Å and in all at 7.17 Å. The real crystal's pattern can be another.", "Spin–orbit coupling is added to the collinear state by second variation. In r²SCAN the spin moments within atomic spheres are Mn ±4.10, N4 ±0.04 μB. Without spin–orbit coupling, and on a rough k-mesh, the gap is about 0.8 eV.", "The easiest direction comes out as [0.44 1 0.11]. Spins along [−0.65 0.08 1] cost 0.0359 meV per magnetic atom more, and along [1 −0.03 0.35], the hardest, 0.0480. The barrier between the first two is K = 0.0170 MJ/m³. K is less than semilocal functionals usually miss by in an insulator, so which direction is easier isn't settled.", "In meV per magnetic atom, the energy along [−0.65 0.08 1] less that along [0.44 1 0.11] is made of +0.0180 from spin–orbit coupling in second variation and +0.0179 from the dipolar fields between the atoms (without a sample's shape). Half the change in each element's spin–orbit energy is Mn +0.0147, C +0.0005, N +0.0028, H +0.0000. That splits what two elements cause together equally between them, and would add up to the first part if second order were exact.", "Orbital moments projected on orthogonalised (Löwdin) atomic orbitals are all under 0.002 μB.", "The dipolar part is summed over the spin density of the run without spin–orbit coupling. It leaves out each atom's field on itself, taking an atom to be all the points that lie nearest to it. With touching spheres as the atoms, it would be +0.0188 meV per magnetic atom, in place of +0.0179.", "In its projected form, r²SCAN sees the spin density only along the direction that is being tested, so a tilt of the spins away from that direction has no exchange field.", "The finest k-mesh has 144 points, with a smearing of 0.05 eV. The directions are compared by their free energies at that smearing. The PAW data and the cutoff, of 561 eV, are the defaults of the DFT code.", "The remaining notes are on the crystal's structure and ground state.", "The crystal's relaxation moved far from the starting structure.", "Its volume ends 8% smaller than in the measured structure from which it began. The calculation leaves out thermal and zero-point expansion."]}, "run_times": {"this_property": ["r²SCAN single point (136 atoms, 18 k-points, spin-polarised): 78 s on 16 vCPUs (Intel Xeon).", "NumPy and SciPy, dipolar sum over the spin density: 2.8 min on 16 vCPUs (Intel Xeon).", "r²SCAN single point with force-theorem magnetic anisotropy, continued from the converged state, 2 runs (136 atoms, 18 k-points, spin-polarised): 4.3 min and 16 min (144-point k-mesh for the non-self-consistent bands) on 16 vCPUs (Intel Xeon).", "Together these used 6.6 vCPU-hours."]}}